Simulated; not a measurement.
{"material": "amorphous As₃₅Te₆₅", "family": "selector and phase-change alloys", "design": {"base": "Te", "second": "As", "second_percent": 35, "third": null, "third_percent": 0, "fourth": null, "fourth_percent": 0}, "nominal_atomic_percent": {"As": 35.0, "Te": 65.0}, "method": "One cell of this glass, which learned potentials quenched from the melt and DFT then relaxed. One cell's values scatter about the glass's. The melts were cooled under a load, which was chosen to bring six trial glasses near their measured densities. So fast a quench leaves more disorder than a real glass has, and the composition may really crystallise or unmix. VASP then calculated the cells in r²SCAN+rVV10 at one k-point, without spin. A cell counts as relaxed if no force is over 0.15 eV/Å. A learned potential proposes how the ions follow a strain or a field, and directions in which it slides are pinned. That can leave one cell's modulus a fifth too high. The moduli are Voigt's averages, an upper bound. Neighbours are counted within 0.4 Å of the sum of their covalent radii but not across four-membered rings, and their means are over the atoms. The mean bond length averages each kind of bond's median. The formation energy is from the elements' crystals and molecules, whose runs had their own cutoff and k-meshes, with no correction. The electrons' responses are plain r²SCAN's. The spectrum is of independent electrons on a finer mesh, with the empty bands raised by HSE06's shift. Tauc's line is fitted where α is 100,000 to 400,000 per cm. The index is at 1550 nm, from that spectrum alone. The index leaves out the defects' absorption, below the Tauc gap or under 0.25 eV in r²SCAN. A nearly gapless cell's index can be a fifth from the others'.", "check_against_measurements": {"summary": "Against measurements on chalcogenide films and glasses, this method's mean error, and its root-mean-square error in a change, were: density 3% low and 4% (32 cases, and 1 with no value); Young's modulus 14% low and 20% (32 cases); index 7% high and 11% (18 cases); dielectric constant κ 4% high and 24% (8 cases, and 2 with no value); Tauc gap 22% low and 29% (27 cases). Over amorphous materials of all sorts, they were 1% high and 2% for 50 bond lengths, and 1% high and 13% for 53 coordination numbers. Between like materials the Tauc gap did no better than predicting no change. There were too few cases to judge dielectric constant κ. No formation energy or thermal conductivity was compared.", "properties": {"density": {"bar": "met", "least_change_taken_as_resolved": "10%"}, "Young's modulus": {"bar": "missed, with an error in a change of 20%, against a bar of 13% and 44% for predicting no change", "least_change_taken_as_resolved": "22%"}, "refractive index": {"bar": "missed, with an error in a change of 11%, against a bar of 3.5% and 22% for predicting no change", "least_change_taken_as_resolved": "13%"}, "mean bond length": {"bar": "missed, with an error in a change of 2.7% among films, against a bar of 2% and 22% for predicting no change", "least_change_taken_as_resolved": "4%"}, "mean coordination number": {"bar": "missed, with an error in a change of 13% (15% among films), against a bar of 10% and 69% for predicting no change", "least_change_taken_as_resolved": "17%"}}, "failed": {"Tauc gap, between like materials": "an error in a change of 29%, against a bar of 9% and 24% for predicting no change"}}, "atoms_in_the_cell": {"As": 34, "Te": 64}, "density_g_per_cm3": 5.349, "youngs_modulus_gpa": 16.571, "mean_coordination": 2.449, "mean_bond_length_angstrom": 2.674, "formation_energy_ev_per_atom": 0.115, "bulk_modulus_gpa": 14.751, "shear_modulus_gpa": 6.312, "failures": [], "structure_from_the_learned_potential": {"cubic_cell_side_angstrom": 14.654, "positions_angstrom": {"As": [[7.502, 8.243, 8.391], [11.623, 9.872, 4.479], [3.875, 7.479, 13.372], [2.274, 1.128, 14.229], [3.597, 5.021, 13.132], [9.314, 7.872, 6.696], [6.621, 12.426, 12.776], [12.785, 8.727, 6.341], [11.606, 0.204, 14.082], [3.646, 13.272, 8.179], [12.355, 12.214, 4.716], [11.672, 3.855, 1.173], [10.759, 6.995, 13.965], [14.607, 10.341, 6.79], [1.601, 3.417, 5.182], [0.266, 14.154, 6.675], [13.555, 0.557, 12.563], [13.613, 3.558, 7.036], [13.203, 12.347, 7.032], [13.277, 11.365, 12.733], [5.423, 11.699, 8.991], [8.95, 13.564, 9.934], [2.289, 6.589, 3.349], [9.971, 2.109, 1.62], [4.229, 12.608, 13.486], [5.334, 8.918, 5.065], [5.715, 3.611, 5.364], [11.061, 8.924, 8.064], [14.572, 3.909, 9.243], [5.216, 8.196, 11.364], [13.163, 7.345, 13.379], [6.742, 14.014, 6.749], [10.87, 1.254, 3.762], [2.687, 11.778, 6.502]], "Te": [[1.604, 13.118, 9.859], [12.64, 3.763, 11.085], [11.2, 4.787, 7.28], [2.202, 5.97, 5.899], [0.013, 11.621, 3.596], [0.028, 6.525, 9.11], [11.947, 13.059, 1.314], [9.545, 2.513, 5.687], [9.58, 1.071, 11.505], [4.487, 10.597, 0.491], [14.442, 7.804, 3.101], [13.318, 1.804, 0.765], [7.018, 9.533, 13.723], [13.02, 3.598, 3.644], [3.772, 1.302, 12.016], [12.875, 1.047, 7.421], [1.017, 4.418, 12.894], [8.367, 6.439, 10.104], [0.493, 9.861, 9.331], [10.517, 2.894, 9.451], [9.231, 10.249, 5.568], [6.344, 13.963, 10.455], [7.906, 13.866, 14.552], [10.208, 4.554, 13.337], [9.812, 11.419, 0.558], [0.593, 14.31, 4.014], [1.712, 1.22, 10.15], [9.494, 8.902, 11.955], [6.382, 1.668, 14.032], [3.409, 7.084, 9.71], [1.415, 3.353, 2.548], [12.692, 9.747, 10.745], [12.987, 6.155, 4.811], [5.044, 5.216, 3.334], [10.876, 6.969, 1.943], [7.326, 2.736, 11.624], [12.526, 13.725, 10.568], [10.838, 12.345, 12.496], [4.016, 4.535, 10.592], [0.712, 13.707, 13.773], [8.84, 4.846, 4.328], [3.307, 9.008, 3.417], [6.182, 11.295, 4.377], [6.803, 0.374, 4.292], [8.296, 7.892, 2.489], [9.335, 13.946, 7.38], [1.641, 8.559, 12.577], [14.595, 5.851, 0.394], [11.85, 6.739, 9.459], [6.073, 1.45, 8.117], [3.985, 10.543, 10.945], [13.098, 9.614, 0.117], [1.551, 10.013, 0.308], [3.745, 12.66, 4.285], [4.12, 3.115, 1.844], [5.141, 5.457, 7.112], [8.362, 10.312, 9.776], [3.646, 2.014, 5.844], [6.947, 6.978, 0.288], [7.58, 4.426, 8.307], [3.959, 9.567, 7.256], [3.999, 14.292, 0.907], [9.171, 13.811, 3.633], [7.85, 3.52, 2.095]]}}, "structure_relaxed_by_dft": {"cubic_cell_side_angstrom": 14.927, "positions_angstrom": {"As": [[7.787, 8.37, 8.237], [11.91, 10.242, 4.53], [3.903, 7.645, 13.322], [2.267, 1.055, 14.714], [3.558, 5.177, 13.146], [9.629, 8.23, 6.559], [6.706, 12.691, 13.265], [13.117, 9.048, 6.363], [11.905, 0.301, 14.408], [3.805, 13.397, 8.536], [12.69, 12.597, 4.744], [11.941, 3.885, 1.307], [10.93, 7.02, 14.281], [14.809, 10.779, 6.94], [1.691, 3.21, 5.035], [0.18, 14.492, 6.898], [13.799, 0.585, 12.797], [13.929, 3.622, 7.269], [13.336, 12.74, 7.143], [13.471, 11.567, 12.95], [5.687, 12.045, 9.498], [8.877, 13.897, 10.465], [2.309, 6.786, 3.369], [10.214, 2.149, 1.74], [4.274, 12.796, 13.985], [5.356, 9.113, 5.041], [5.848, 3.623, 4.866], [11.341, 9.136, 8.073], [14.768, 4.011, 9.527], [5.266, 8.249, 11.288], [13.268, 7.499, 13.541], [6.8, 14.249, 7.115], [11.117, 1.369, 3.904], [2.927, 11.662, 6.998]], "Te": [[1.885, 13.401, 10.346], [12.712, 3.918, 11.291], [11.447, 4.764, 7.458], [2.255, 5.72, 5.779], [0.125, 12.316, 3.624], [0.015, 6.612, 9.297], [12.143, 13.243, 1.24], [9.718, 2.667, 5.754], [9.71, 1.165, 11.894], [4.474, 10.615, 0.498], [14.674, 7.804, 3.11], [13.6, 1.831, 0.847], [7.419, 9.457, 13.747], [13.292, 3.726, 3.936], [3.867, 1.451, 12.603], [13.17, 1.141, 7.811], [0.978, 4.507, 13.056], [8.713, 6.242, 9.345], [0.553, 10.116, 9.397], [10.621, 2.937, 9.67], [9.611, 10.741, 5.724], [6.278, 14.299, 11.102], [8.088, 14.158, 0.01], [10.579, 4.47, 13.844], [9.956, 11.692, 0.505], [0.203, 0.057, 4.248], [1.934, 1.204, 10.608], [9.609, 8.746, 12.078], [6.551, 1.788, 14.591], [3.725, 7.024, 9.48], [1.182, 3.88, 2.513], [13.11, 10.027, 10.84], [13.277, 6.35, 5.004], [5.168, 5.444, 3.003], [11.129, 7.048, 1.966], [7.44, 2.776, 12.136], [12.73, 14.061, 10.814], [11.057, 12.589, 12.612], [4.26, 4.619, 10.708], [0.692, 13.977, 13.979], [9.056, 4.995, 4.377], [2.87, 9.247, 4.222], [6.213, 11.533, 4.395], [7.066, 0.282, 4.636], [8.563, 8.023, 2.507], [9.27, 14.616, 7.977], [1.621, 8.768, 12.742], [14.789, 5.987, 0.195], [12.064, 6.871, 9.464], [5.554, 1.273, 8.348], [4.147, 10.666, 11.171], [13.265, 9.746, 14.906], [1.712, 10.125, 0.264], [3.765, 12.736, 4.718], [3.779, 3.716, 1.405], [5.215, 5.046, 6.989], [8.638, 10.273, 9.963], [3.909, 1.866, 4.698], [7.115, 7.174, 0.355], [7.233, 3.571, 8.38], [4.731, 9.804, 7.53], [3.942, 14.434, 1.097], [9.455, 14.146, 3.846], [8.065, 3.553, 2.168]]}}, "run_times": ["melt and quench on a learned NEP in LAMMPS, and an anneal on PET-MAD-S 1.6, 6 runs (97 to 102 atoms): 1,235 to 1,303 s each on 4 vCPUs (AMD EPYC).", "r²SCAN+rVV10 relaxation in VASP, 6 runs (97 to 102 atoms): 894 to 3,633 s each on 16 vCPUs (AMD EPYC, Intel Xeon).", "a step, with no result, 4 runs: 91 to 177 s each on 16 vCPUs (AMD EPYC, Intel Xeon).", "r²SCAN+rVV10 elastic constants in VASP, 6 runs (97 to 102 atoms): 961 to 1,342 s each on 16 vCPUs (AMD EPYC, Intel Xeon).", "HSE06 levels in VASP, 4 runs (97 to 102 atoms): 168 to 324 s each on 16 vCPUs (AMD EPYC, Intel Xeon).", "r²SCAN optical spectrum in VASP, 4 runs (97 to 102 atoms): 394 to 1,134 s each on 16 vCPUs (AMD EPYC, Intel Xeon)."]}